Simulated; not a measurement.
{"formula": "Na2CePuBr8", "space_group": "P2/m", "property": "Bader charges", "method": {"name": "r²SCAN+U (U = 1 eV on Ce and 1 eV on Pu), with Bader's analysis of the density", "program": "our DFT code", "known_error": "In our tests on over 100 crystals, our DFT code's and VASP's mean charges of an element differed by 0.01 e in the median, and by about 0.3 e at most, in perchlorates, where our DFT code's match a calculation with all the electrons."}, "notes": ["A Bader charge is not an oxidation state: in a salt it's usually smaller, and in an alloy it also counts how the atoms share the space.", "Our own script averages the atoms' charges, and gives any maximum of the density on a bond between two like atoms of a non-metal or metalloid to those atoms.", "The values leave out spin–orbit coupling.", "The remaining notes are on the crystal's structure and ground state.", "In our tests on UO₂, CeO₂ and CeF₃, the gap in r²SCAN+U was about 1 to 3 eV too narrow (against the measured gaps in Chen and Kaltsoyannis, J. Phys. Chem. C 126, 11426, 2022; Lukens et al., Chemical Science, 2023; and Itoh et al., Journal of Luminescence, 2009).", "r²SCAN+U can choose the wrong magnetic order, or give one to a crystal that really has none."], "caution": "The crystal's structure or ground state is in some doubt; see the notes after the results.", "values": {"mean_charges_e": {"Na": 0.89, "Ce": 2.01, "Pu": 1.97, "Br": -0.72}, "mean_basin_volumes_Å3": {"Na": 10.1, "Ce": 21.3, "Pu": 21.8, "Br": 43.3}}, "structure": {"cell": {"a": 6.69, "b": 8.901, "c": 7.002, "beta": 92.75}, "sites": [["Na", "2i", 0, 0.2512, 0], ["Ce", "1g", 0.5, 0, 0.5], ["Pu", "1h", 0.5, 0.5, 0.5], ["Br", "2m", 0.2342, 0, 0.1667], ["Br", "2n", 0.2365, 0.5, 0.1709], ["Br", "4o", 0.2708, 0.2526, 0.6574]], "relaxed_in": "r²SCAN+U (U = 1 eV on Ce and 1 eV on Pu)", "starting_structure": "a calculated one from the Alexandria database"}, "ground_state": {"method": "r²SCAN+U", "program": "our DFT code", "energy_above_hull_meV_per_atom": 29, "magnetic_order": "ferromagnetic", "kind_of_order_is_decided_in_this_method": false}, "notes_on_the_results": {"notes": ["The remaining notes are on the crystal's structure and ground state.", "The ground state's moments on plutonium are the spins alone, without the orbital moments that spin–orbit coupling brings. The real moments on plutonium, and their order, may be quite different, or they may vanish.", "The magnetic order is undecided, since the lowest states are too close to rank with confidence.", "The magnetic order is in doubt, since the runs that ranked the orders may have filled the orbitals differently."]}, "run_times": {"this_property": ["Our DFT code, r²SCAN+U single point with Bader charges (12 atoms, 96 k-points, spin-polarised): 2.8 min on 16 vCPUs (Intel Xeon)."]}}